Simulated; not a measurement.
{"fragment": "SiH3SiHSiH3", "formula": "Si3H7", "covered_by": "F*, 25 in the cell, or 16.3 a nm²", "face": "NbSi₂(10-12)", "about": "Part of a network of reactions for the thermal atomic layer deposition of NbSi2 on itself. The slab was cut from the crystal at rev-vdW-DF2's lattice (a = 4.810, c = 6.607 Å), and is 7.6 Å thick, with its lowest 52% of atoms held and Si outermost. In rev-vdW-DF2 it had the lowest surface energy, by only 1 to 3%, of 24 endings of 6 low-index faces that aren't polar, each in its smallest cell, at chemical potentials midway between those of the film's equilibria with its two neighbouring solids. In rev-vdW-DF2's tests of this slab with Cl, CO and an adatom, a finer k-mesh than the energies' moved an energy of adsorption by up to 0.006 eV (0.5%), a wider cell (where the site was the same) by 0.01 eV (1.0%), and more held layers by 0.03 eV (2.5%), where the percentages are of those energies' mean size.", "method": "Plane-wave PAW DFT in our DFT code. rev-vdW-DF2 made the structures and vibrations, from starts that learned potentials proposed, and r²SCAN+rVV10, optB88-vdW and RPBE are single points on those structures. optB88-vdW is close kin to rev-vdW-DF2, so their agreement shows little. RPBE has no dispersion, so it binds large fragments too weakly, to the slab and to each other. A star marks what is adsorbed. Energies are electronic, with no zero-point energy unless they say so. PET-MAD ran with D3 dispersion. The slab is Nb27Si60, with its lowest 45 atoms held, in a cell of 1.53 nm² by 27.5 Å, with a dipole correction. Its k-mesh is 2×2 shifted for structures and 3×3 shifted for energies, which are extrapolated from a Gaussian smearing of 0.2 eV. Each energy had a search for lower electronic states. rev-vdW-DF2's also tested for a magnet, and the other methods have spin only where it found one. In a bond or a structure the slab's atoms are marked (s) and the layer's (l), and z is from the slab's highest atom under the layer alone. Atoms count as bonded within 1.22 times the sum of their covalent radii plus 0.1 Å, and hollows of different stacking aren't told apart. Wavenumbers are with the slab held still, so by the reduced mass the stretch of a bond to one of its atoms is too low, by up to about half where that atom is much the lighter. The layer is held still too, so the stretch of a heavy atom's bond to one of its light atoms can be several times too low. The layer's copies are spectators, and whatever the equation names is added to them. Every structure has that same count, which stay whole on the slab but are arranged anew, and its energy is taken against the layer alone, as its own search arranged it, which needn't be the lowest way. What is added can squeeze the spectators into the rest of a small cell, which can cost more than on a wide face at this coverage. Only a metal atom that is added, bare or in a complex, may bond to spectators, and not if one of its ligands is their like. Any other bond to one counts as another species, and so as another step. Whether such a layer would form, or last at a process's temperature, isn't tested here.", "the_layer_alone_in_rev-vdW-DF2": {"copies_by_their_bonds": {"F to 1 Si": 13, "F to 1 Nb and 1 Si": 10, "F to 2 Nb and 1 Si": 2}, "copies_under_a_slab_atom": 3, "it_rebuilds_the_face": "It moves atoms of the slab by up to about 1.6 Å."}, "known_errors": ["Against 9 binding energies of H, O and small molecules on Ru, Rh and Ir, derived from measurements, the mean absolute error was 0.33 eV (29% of the mean size) in rev-vdW-DF2, 0.49 (43%) in r²SCAN+rVV10, 0.33 (29%) in optB88-vdW and 0.29 (25%) in RPBE. In rev-vdW-DF2, all of them were too strong. RPBE's error is mostly that of NH₃ and two alkanes, which it binds too weakly or not at all. In rev-vdW-DF2, 7 differences between them of over 0.2 eV (0.61 on average) were 25% off, and 100% had the right sign. So rev-vdW-DF2 missed our pass mark (0.2 eV and 25%, with differences under 50% off and 85% right in sign). Trends between faces are barely tested. No measured case had a halogen, a precursor or a large ligand, or was on Mo or a compound.", "That check is of clean faces. Among spectators only two values were checked, water's binding among O on Ru and CO's barrier to burning among O on Rh (with 0.44 of a layer, against the measured 0.5), and the mean absolute error was 0.18 eV (20% of the mean size) in rev-vdW-DF2, 0.33 (37%) in r²SCAN+rVV10, 0.18 (21%) in optB88-vdW and 0.27 (30%) in RPBE. These are too few for a pass.", "A lower arrangement may exist. A fragment that is no step's reactant has seldom had such a start.", "Of 161 random states and tops on covered faces, a search twice as long from another seed found one lower by over 0.1 eV for 29 (18%), by 1.12 eV at most, and only a higher one for 25. It found one for 1 of the 2 that had none.", "In 14 random cases with no spin in the narrower cells, VASP's r²SCAN+rVV10 gave the saddles' heights over their two ends within 0.008 eV of this program's on average (1.0% of their mean size), and 0.04 eV at worst."], "search": "The learned potential PET-MAD relaxed 118 starts, and then 160 changes to the lowest. Some were set aside, as one of the slab's atoms left its site (54 starts); it broke up (18 starts); it bonded to a spectator (15 starts); a spectator rose out of contact with the slab (2 starts). Another learned potential relaxed the lowest again. DFT relaxed 4 of the proposed structures. The given state is from one that was taken from the path of a step.", "reaction": "3 SiH4(g) → SiH3SiHSiH3* + 2.5 H2(g)", "its_energy_eV": {"covered": {"rev-vdW-DF2": -0.35, "r²SCAN+rVV10": -0.25, "optB88-vdW": -0.57, "RPBE": 0.75, "range": "1.32 eV, 275% of their mean size (0.32 eV without RPBE)", "signs": "differ, but only by RPBE's"}, "clean": {"rev-vdW-DF2": -1.65, "r²SCAN+rVV10": -1.71, "optB88-vdW": -1.25, "RPBE": -0.55}}, "rise_from_the_clean_face_eV": {"rev-vdW-DF2": 1.3, "r²SCAN+rVV10": 1.46, "optB88-vdW": 0.68, "RPBE": 1.3, "range": "0.78 eV, 66% of their mean size (0.78 eV without RPBE)", "signs": "agree"}, "in_rev-vdW-DF2": {"bonded": "Si to 1 Si", "bonded_on_the_clean_face": "Si to 1 Nb and 2 Si; H to 1 Nb (×3); Si to 2 Nb and 2 Si", "bonds_to_the_slab_Å": {"Si5–Si(s)": [2.37]}, "own_bonds_Å": {"Si1–H2": 1.49, "Si1–H3": 1.49, "Si1–H4": 1.49, "Si1–Si5": 2.36, "Si5–H6": 1.5, "Si5–Si7": 2.35, "Si7–H8": 1.5, "Si7–H9": 1.49, "Si7–H10": 1.49}, "bader_charge_e": 0.39, "bader_charges_e": {"Si1": 2.07, "Si5": 0.65, "Si7": 2.06}, "work_function_eV": {"the_layer_alone": 6.65, "with_it": 6.28}, "wavenumbers_cm-1": "43 54 64 110 111 132 196 203 239 402 419 435 488 498 554 657 667 824 850 909 915 919 924 2132 2144 2153 2165 2176 2198 2202", "to_the_nearest_spectators_Å": ["H6–F(l) 2.44", "H9–F(l) 2.63", "Si1–F(l) 3.19"], "structure_Å": "Si1 0.00 0.00 3.14; H2 -0.20 -1.33 2.51; H3 -1.05 0.24 4.17; H4 1.35 0.06 3.78; Si5 -0.16 1.84 1.67; H6 -1.59 2.23 1.45; Si7 0.93 3.60 2.79; H8 0.31 3.56 4.15; H9 0.70 4.93 2.17; H10 2.38 3.28 2.90; Si(s) 0.54 1.42 -0.56; F(l) -3.90 2.54 0.71; F(l) 0.50 5.67 -0.34; F(l) -2.11 -0.56 0.81"}, "doubts": ["Some of these results are doubtful; see the notes after them."], "notes_on_the_results": {"doubts": ["SiH3SiHSiH3*, with the layer, moves an atom of the slab by about 2.03 Å, so it doesn't simply lie on the face as that was cut.", "In rev-vdW-DF2 2 of 5 starts of SiH3SiHSiH3* on the clean face didn't stay as they were. The lowest of those became SiH3SiHSiH2* + H*, 0.54 eV below the given state, which may be short-lived."]}, "run_times": ["a search for a fragment's layers with the learned potential PET-MAD (123 atoms): 4,929 s on 16 vCPUs (AMD EPYC).", "anneals by molecular dynamics, and relaxations with a learned potential, and not DFT (112 atoms): 161 s on one shared H100.", "relaxations with a learned potential, and not DFT, 2 runs (112 to 122 atoms): 1 to 2 s each on one shared H100.", "rev-vdW-DF2 relaxation of a slab in our DFT code, 9 runs (112 to 122 atoms): 68 to 282 s each on 16 vCPUs (AMD EPYC, Intel Xeon).", "rev-vdW-DF2 single point on a slab in our DFT code, with a search for lower electronic states, 6 runs (112 to 122 atoms): 45 to 994 s each on 16 vCPUs (AMD EPYC, Intel Xeon).", "a search for a fragment's poses with the learned potential PET-MAD (97 atoms): 705 s on 16 vCPUs (AMD EPYC).", "a search for a fragment's poses among spectators with the learned potential PET-MAD (122 atoms): 2,345 s on 16 vCPUs (Intel Xeon).", "r²SCAN+rVV10 single point on a slab in our DFT code, with a search for lower electronic states, 3 runs (112 to 122 atoms): 152 to 498 s each on 16 vCPUs (AMD EPYC, Intel Xeon).", "optB88-vdW single point on a slab in our DFT code, with a search for lower electronic states, 3 runs (112 to 122 atoms): 56 to 96 s each on 16 vCPUs (AMD EPYC, Intel Xeon).", "RPBE single point on a slab in our DFT code, with a search for lower electronic states, 3 runs (112 to 122 atoms): 42 to 77 s each on 16 vCPUs (AMD EPYC, Intel Xeon).", "rev-vdW-DF2 force constants of an adsorbate by finite differences in our DFT code, 2 runs (122 atoms): 687 to 1,067 s each on 16 vCPUs (AMD EPYC, Intel Xeon)."]}